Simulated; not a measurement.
{"formula": "LiMg2Tl", "space_group": "Fm-3m", "property": "Seebeck coefficient against doping and temperature", "of": {"carriers": "holes"}, "method": {"name": "Boltzmann equation at a constant relaxation time, on r²SCAN's bands with spin–orbit coupling", "program": "The DFT code and BoltzTraP2 26.3.1", "known_error": "In our tests on six undoped semimetals at 300 K, it had the wrong sign in four, and missed the measured coefficients by 9 to 177 μV/K. In later tests with the DFT code on ScAs and WSi₂, whose bands overlap by over 1 eV, it had the right signs, and missed their small coefficients by up to 7 μV/K. Our only test on a doped crystal whose bands overlap by over 0.1 eV in r²SCAN was Cu₃SbSe₄, which is really a semiconductor, and there it missed measured coefficients by up to 340 μV/K."}, "notes": ["Each mass is that of one parabolic band with as many holes and the same conductivity or Seebeck coefficient. Those are of the holes alone, and count the undoped crystal's own among them.", "While one sign of carrier conducts, the coefficient depends on how the relaxation time changes with energy, and not on its length. The second set of values has scattering in proportion to the density of states, which in doped crystals missed measurements by more, nearly always falling short, and sometimes had the wrong sign. Among undoped semimetals it had the measured sign in CoSi, NbP, NbAs, TaAs and ScAs, but on r²SCAN's bands not in Fe₂VAl.", "Doping only moves the Fermi level in the static crystal's bands, which is crude at 10²¹ per cm³. Phonon drag and polarons are left out, and whether the crystal can be so doped or so heated isn't calculated.", "The remaining notes are on the crystal's structure and ground state.", "A real form can lie above another if it is made at high pressure or temperature. DFT can also misrank two forms, as r²SCAN puts rutile above anatase, and hcp Co above bcc."], "caution": "Some of these results are doubtful; see the notes after them.", "values": {"net_doping_per_cm3": [1e+18, 1e+19, 1e+20, 1e+21], "seebeck_coefficient_microvolt_per_K": {"300 K": [-5, -5, -4, 0], "600 K": [-9, -9, -8, 0], "900 K": [-12, -12, -11, 0]}, "seebeck_coefficient_with_scattering_by_density_of_states_microvolt_per_K": {"300 K": [4, 4, 4, 5], "600 K": [7, 7, 7, 14], "900 K": [11, 11, 12, 22]}, "conductivity_over_relaxation_time_1e18_per_ohm_m_s": {"300 K": [290, 290, 280, 280], "600 K": [290, 290, 290, 280], "900 K": [300, 300, 300, 290]}, "undoped_seebeck_coefficient_microvolt_per_K": {"300 K": -5, "600 K": -9, "900 K": -12}, "undoped_seebeck_coefficient_with_scattering_by_density_of_states_microvolt_per_K": {"300 K": 4, "600 K": 7, "900 K": 11}, "undoped_conductivity_over_relaxation_time_1e18_per_ohm_m_s": {"300 K": 290, "600 K": 290, "900 K": 300}, "undoped_carriers_of_each_sign_per_cm3": {"300 K": 1.4e+21, "600 K": 1.4e+21, "900 K": 1.5e+21}, "fermi_level_below_the_valence_band_top_eV": {"300 K": [0.61, 0.61, 0.62, 0.7], "600 K": [0.61, 0.61, 0.62, 0.71], "900 K": [0.62, 0.62, 0.63, 0.71]}, "conductivity_mass_in_electron_masses": {"300 K": [0.23, 0.23, 0.23, 0.25], "600 K": [0.23, 0.23, 0.23, 0.25], "900 K": [0.24, 0.24, 0.24, 0.25]}, "seebeck_mass_in_electron_masses": {"300 K": [0.67, 0.67, 0.67, 0.72], "600 K": [0.7, 0.7, 0.7, 0.74], "900 K": [0.72, 0.72, 0.72, 0.74]}, "highest_power_factor_over_relaxation_time_1e10_W_per_m_K2_s": {"600 K": 0.0011}, "doping_at_that_power_factor_per_cm3": {"600 K": 1e+21}, "seebeck_coefficient_at_that_power_factor_microvolt_per_K": {"600 K": 0}, "overlap_of_these_bands_eV": 1.02}, "structure": {"cell": {"a": 6.909}, "sites": [["Li", "4a", 0, 0, 0], ["Mg", "8c", 0.25, 0.25, 0.25], ["Tl", "4b", 0.5, 0.5, 0.5]], "relaxed_in": "r²SCAN", "starting_structure": "a measured one from the Crystallography Open Database"}, "ground_state": {"method": "r²SCAN", "program": "dft", "energy_above_hull_meV_per_atom": 13, "magnetic_order": "none"}, "notes_on_the_results": {"notes": ["The undoped crystal's own electrons and holes change the coefficient by 10 μV/K or more up to 10²¹ per cm³ at 300 K, up to 10²¹ at 600 K and up to 10²¹ at 900 K, and the second set's often at heavier doping and lower temperature too. Those values, of which some even have their sign reversed, hang on the overlap, and on giving electrons and holes the same relaxation time. r²SCAN can close a real gap. HSE06 gives these bands no gap.", "The bands have an overlap of 1.02 eV, against an overlap of 0.82 eV without spin–orbit coupling. A narrow gap or an overlap can change much with the method, and these results with it.", "Within 0.3 eV of their top, the valence bands have maxima at Γ (one valley, shared by 2 bands).", "BoltzTraP2 interpolated the bands from 643 k-points that symmetry leaves distinct, and misses further points in and around the overlap by about 3 meV.", "If the real crystal has a gap, even HSE06 may leave it too narrow or closed, since the structure was relaxed without one, which can move the bonds that set it.", "The undoped values hang on the overlap, and the coefficient above all on the assumption that electrons and holes have the same relaxation time. At 300, 600 and 900 K the two sets disagree even in its sign, so the bands alone don't settle it.", "The highest power factor is sought among the dopings of 10¹⁷ to 10²¹ per cm³ that give the coefficient the carriers' own sign, and leave the Fermi level within 0.5 eV of the overlap. At 600 K it is still rising at one of those limits. At 300 and 900 K there is no such doping. At 600 K its coefficient is under 100 μV/K in size, so the carriers' own conduction of heat would leave a poor thermoelectric.", "The remaining notes are on the crystal's structure and ground state.", "Another structure of this formula, one from Alexandria in space group Cmcm, lies 7 meV per atom below the crystal."]}, "run_times": {"this_property": ["r²SCAN+SOC single point with band energies (4 atoms, 9×9×9 k-mesh, bands at 29 k-points): 12 s on 4 vCPUs (Intel Xeon).", "r²SCAN+SOC single point with band energies, 3 runs (4 atoms, 9×9×9 k-mesh): from 5 s (bands at 248 k-points) to 10 s (bands at 250 k-points) on 16 vCPUs, summing to 24 s.", "BoltzTraP2, band interpolation and Boltzmann transport (4 atoms, 6 bands, 643 irreducible k-points): 25 s on 4 vCPUs (AMD EPYC).", "BoltzTraP2, band interpolation and search for valleys (4 atoms, 6 bands, 643 irreducible k-points): 26 s on 4 vCPUs (AMD EPYC).", "Together these used 11 vCPU-minutes."]}}